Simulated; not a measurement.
{"formula": "Sr2MgBiP", "space_group": "Cmc2_1", "property": "Seebeck coefficient against doping and temperature", "of": {"carriers": "holes"}, "method": {"name": "Boltzmann equation at a constant relaxation time, on r²SCAN's bands with spin–orbit coupling and without rVV10", "program": "The DFT code and BoltzTraP2 26.3.1", "known_error": "In our tests on 18 doped crystals with gaps under 1 eV in r²SCAN, it missed 76 measured coefficients by 24 μV/K in the median, and nine in ten by under 100. Our checks add no k-points between the lines that a note describes, so a value can occasionally be off by several times what they show, above all where many bands cross near an edge, as in a supercell."}, "notes": ["Each mass is that of one parabolic band with as many holes and the same conductivity or Seebeck coefficient. Those are of the holes alone, and count the undoped crystal's own among them.", "The values without an axis are for grains of all orientations side by side.", "While one sign of carrier conducts, the coefficient depends on how the relaxation time changes with energy, and not on its length. The second set of values has scattering in proportion to the density of states, which in doped crystals missed measurements by more, nearly always falling short, and sometimes had the wrong sign.", "Doping only moves the Fermi level in the static crystal's bands, which is crude at 10²¹ per cm³. Phonon drag and polarons are left out, and whether the crystal can be so doped or so heated isn't calculated.", "The remaining notes are on the crystal's structure and ground state.", "Without spin–orbit coupling, the gap in r²SCAN+rVV10 of a compound of Pb, Bi or Po can be far wider than the real one, as it is in PbTe and Bi₂Te₃.", "With spin–orbit coupling a gap in r²SCAN+rVV10 is usually too narrow, so it needn't be nearer the real one than the gap without."], "caution": "Some of these results are doubtful; see the notes after them.", "values": {"net_doping_per_cm3": [1e+18, 1e+19, 1e+20, 1e+21], "seebeck_coefficient_microvolt_per_K": {"300 K": [338, 162, 65, 25], "600 K": [459, 270, 130, 51], "900 K": [453, 348, 184, 75]}, "seebeck_coefficient_with_scattering_by_density_of_states_microvolt_per_K": {"300 K": [268, 95, 11, -7], "600 K": [369, 180, 43, -6], "900 K": [375, 243, 82, -1]}, "seebeck_coefficient_by_axis_microvolt_per_K": {"a": {"300 K": [340, 161, 55, 30], "600 K": [450, 259, 115, 61], "900 K": [421, 334, 172, 88]}, "b": {"300 K": [341, 168, 78, 16], "600 K": [474, 286, 144, 33], "900 K": [500, 362, 192, 51]}, "c": {"300 K": [330, 160, 79, 28], "600 K": [469, 283, 150, 52], "900 K": [484, 370, 205, 76]}}, "conductivity_over_relaxation_time_1e18_per_ohm_m_s": {"300 K": [0.092, 0.83, 5.5, 34], "600 K": [0.07, 0.66, 5.2, 32], "900 K": [0.063, 0.55, 4.7, 30]}, "conductivity_over_relaxation_time_by_axis_1e18_per_ohm_m_s": {"a": {"300 K": [0.16, 1.5, 9.1, 44], "600 K": [0.12, 1.1, 8.2, 44], "900 K": [0.11, 0.89, 7.2, 43]}, "b": {"300 K": [0.058, 0.53, 4.1, 28], "600 K": [0.047, 0.46, 4.0, 25], "900 K": [0.045, 0.41, 3.7, 23]}, "c": {"300 K": [0.053, 0.46, 3.3, 29], "600 K": [0.041, 0.39, 3.4, 27], "900 K": [0.04, 0.35, 3.2, 24]}}, "undoped_seebeck_coefficient_microvolt_per_K": {"600 K": -22, "900 K": -54}, "undoped_seebeck_coefficient_with_scattering_by_density_of_states_microvolt_per_K": {"600 K": 142, "900 K": 13}, "undoped_seebeck_coefficient_by_axis_microvolt_per_K": {"a": {"600 K": -103, "900 K": -128}, "b": {"600 K": 191, "900 K": 129}, "c": {"600 K": 42, "900 K": 5}}, "undoped_conductivity_over_relaxation_time_1e18_per_ohm_m_s": {"600 K": 0.0013, "900 K": 0.031}, "undoped_conductivity_over_relaxation_time_by_axis_1e18_per_ohm_m_s": {"a": {"600 K": 0.0025, "900 K": 0.058}, "b": {"600 K": 0.00071, "900 K": 0.018}, "c": {"600 K": 0.00071, "900 K": 0.018}}, "undoped_carriers_of_each_sign_per_cm3": {"600 K": 9200000000000000.0, "900 K": 2.6e+17}, "fermi_level_below_the_valence_band_top_eV": {"300 K": [-0.04, 0.04, 0.18, 0.48], "600 K": [-0.14, -0.02, 0.16, 0.47], "900 K": [-0.28, -0.1, 0.11, 0.45]}, "conductivity_mass_in_electron_masses": {"300 K": [0.31, 0.34, 0.51, 0.84], "600 K": [0.41, 0.42, 0.54, 0.88], "900 K": [0.5, 0.52, 0.6, 0.94]}, "seebeck_mass_in_electron_masses": {"300 K": [0.3, 0.32, 0.48, 0.84], "600 K": [0.38, 0.4, 0.54, 0.86], "900 K": [0.49, 0.5, 0.6, 0.86]}, "highest_power_factor_over_relaxation_time_1e10_W_per_m_K2_s": {"300 K": 3.1, "600 K": 10, "900 K": 20}, "doping_at_that_power_factor_per_cm3": {"300 K": 3e+20, "600 K": 3e+20, "900 K": 4e+20}, "seebeck_coefficient_at_that_power_factor_microvolt_per_K": {"300 K": 49, "600 K": 85, "900 K": 114}, "with_a_coefficient_of_at_least_100_microvolt_per_K": {"highest_power_factor_over_relaxation_time_1e10_W_per_m_K2_s": {"300 K": 2.3, "600 K": 10}, "doping_at_that_power_factor_per_cm3": {"300 K": 2e+19, "600 K": 2e+20}, "seebeck_coefficient_at_that_power_factor_microvolt_per_K": {"300 K": 126, "600 K": 101}}, "gap_of_these_bands_eV": 0.79}, "structure": {"cell": {"a": 4.61, "b": 17.966, "c": 7.291}, "sites": [["Sr", "4a", 0, 0.0229, 0], ["Sr", "4a", 0, 0.1892, 0.281], ["Mg", "4a", 0, 0.4083, 0.1446], ["Bi", "4a", 0, 0.1749, 0.7556], ["P", "4a", 0, 0.4453, 0.7905]], "relaxed_in": "r²SCAN+rVV10", "starting_structure": "a calculated one from the Open Quantum Materials Database"}, "ground_state": {"method": "r²SCAN+rVV10", "program": "dft", "energy_above_hull_meV_per_atom": 68, "magnetic_order": "none"}, "notes_on_the_results": {"notes": ["The undoped crystal's own electrons and holes change the coefficient by 10 μV/K or more up to 10¹⁸ per cm³ at 900 K, and the second set's often at heavier doping and lower temperature too. Those values hang on the gap, and on giving electrons and holes the same relaxation time. r²SCAN usually makes a gap too narrow. HSE06 gives these bands a gap of 0.95 eV.", "The bands have a gap of 0.79 eV, against a gap of 1.14 eV without spin–orbit coupling.", "Within 0.3 eV of their top, the valence bands have maxima at Γ (one valley) and at Γ (one valley, 0.21 eV lower).", "The sums count the calculated bands' states within 1.2 eV of the band edges, with BoltzTraP2's limit on the Fermi function's argument (fd._FD_XMAX) set to 60. For the second set, our script finds the mean squared velocity at each energy in bins of 0.005 meV, on up to eight randomly shifted k-meshes.", "BoltzTraP2 interpolated the bands from 344 k-points that symmetry leaves distinct, and misses further points near the edges by about 1 meV. The crystal's lattice planes lie up to 9.0 Å apart, so each k-point near a band edge was put on a line of 16 across the zone, at right angles to those planes. As a check, the sums were repeated with lines of half as many, and with a Fourier series that is smoother from one line to the next, each time with other random shifts. That changes the given tables of Seebeck coefficients and conductivities by 2% or less, with a coefficient's size taken as at least 86 μV/K and at most 500.", "The undoped values hang on the gap, and the coefficient above all on the assumption that electrons and holes have the same relaxation time. At 600 and 900 K the two sets disagree even in its sign, so the bands alone don't settle it. At 600 K they hold only for a perfect crystal, since a real one's defects can outnumber so few carriers. At 300 K so few carriers cross the gap that they aren't given.", "The highest power factor is sought among the dopings of 10¹⁷ to 10²¹ per cm³ that give the coefficient the carriers' own sign, and leave the Fermi level within 0.5 eV of the gap. At 300 and 600 K its coefficient is under 100 μV/K in size, so the carriers' own conduction of heat would leave a poor thermoelectric."]}, "run_times": {"this_property": ["r²SCAN single point, 2 runs (10 atoms): 16 s (36 k-points) and 55 s (160 k-points) on 4 vCPUs (Intel Xeon).", "r²SCAN single point with band energies, 3 runs (10 atoms, 36 k-points): from 21 s (bands at 8 k-points) to 53 s (bands at 62 k-points) on 4 vCPUs (Intel Xeon), summing to 1.9 min.", "r²SCAN+SOC single point with band energies, 4 runs (10 atoms, 36 k-points): from 12 s (bands at 4 k-points) to 41 s (bands at 37 k-points) on 16 vCPUs (Intel Xeon), summing to 2.0 min.", "r²SCAN+SOC single point with band energies (10 atoms, 36 k-points, bands at 238 k-points): 93 s on 16 vCPUs (Intel Xeon).", "BoltzTraP2, band interpolation and Boltzmann transport, 3 runs (10 atoms, 14 bands): from 18 s to 32 s (both of those: 344 irreducible k-points) on 4 vCPUs (Intel Xeon), summing to 79 s.", "BoltzTraP2, band interpolation and search for valleys (10 atoms, 14 bands, 112 irreducible k-points): 10 s on 4 vCPUs (Intel Xeon).", "Together these used 75 vCPU-minutes."]}}